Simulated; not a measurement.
{"formula": "Ba2Zn2Ge", "space_group": "C2/m", "property": "Bader charges", "method": {"name": "r²SCAN, with Bader's analysis of the density", "program": "our DFT code", "known_error": "In our tests on over 100 crystals, our DFT code's and VASP's mean charges of an element differed by 0.01 e in the median, and by about 0.3 e at most, in perchlorates, where our DFT code's match a calculation with all the electrons."}, "notes": ["Sites are numbered by element in the order of the structure's list, and are given only where an element's atoms differ by 0.05 e or more.", "A Bader charge is not an oxidation state: in a salt it's usually smaller, and in an alloy it also counts how the atoms share the space.", "Our own script averages the atoms' charges, and gives any maximum of the density on a bond between two like atoms of a non-metal or metalloid to those atoms.", "Electrons between the atoms, as in an electride, count as an atom's unless the density has a maximum there."], "caution": "The crystal's structure or ground state is in some doubt; see the notes after the results.", "structure": {"cell": {"a": 12.467, "b": 4.414, "c": 12.209, "beta": 112.71}, "sites": [["Ba", "4i", 0.0958, 0, 0.3957], ["Ba", "4i", 0.3029, 0, 0.869], ["Zn", "4i", 0.0343, 0, 0.9097], ["Zn", "4i", 0.3751, 0, 0.3623], ["Ge", "4i", 0.4317, 0, 0.1785]], "relaxed_in": "r²SCAN", "starting_structure": "a calculated one from the Alexandria database"}, "values": {"mean_charges_e": {"Ba": 1.17, "Zn": -0.55, "Ge": -1.24}, "charges_of_unlike_sites_e": {"Ba1": 1.13, "Ba2": 1.22, "Zn1": -0.26, "Zn2": -0.84}, "mean_basin_volumes_Å3": {"Ba": 31.4, "Zn": 29.7, "Ge": 32.8}}, "ground_state": {"method": "r²SCAN", "program": "our DFT code", "energy_above_hull_meV_per_atom": 75, "magnetic_order": "ferromagnetic", "kind_of_order_is_decided_in_this_method": false}, "notes_on_the_results": {"notes": ["The remaining notes are on the crystal's structure and ground state.", "The magnetic order is undecided, since a rougher run with opposed spins, which are slight within the atomic spheres, ended near or below parallel spins and wasn't followed up. DFT often gives a metal weak moments that the real one lacks, so this one's may not be real."]}, "run_times": {"this_property": ["Our DFT code, r²SCAN single point with Bader charges (10 atoms, 288 k-points, spin-polarised): 49 s on 16 vCPUs (AMD EPYC)."]}}